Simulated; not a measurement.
{"formula": "MgZr2Ir9", "space_group": "P4/mmm", "property": "magnetic ground state among collinear orders", "method": {"name": "r²SCAN", "program": "dft", "known_error": "On metals with no moment on V to Ni or in an f shell in our tests, it told rightly whether a magnet has a net moment or is an antiferromagnet in 4 of 7, gave moments to 7 of 18 that have no magnetic order, and made weak magnets' moments several times too large. Its competing phases and elements may have used any of our builds. Put on one zero, their energies agreed within 0.13 meV per atom in nine of ten, but about one magnetic run in fifty ended in another state."}, "notes": ["The moments are spins alone, and a site's is that within a sphere whose radius is about 0.4 of its atom's shortest bond.", "A label such as Ir1 counts that element's sites, in the structure's order.", "The values with spin–orbit coupling rest on a further run, with no atom moved and the spins started along c. All the others leave it out."], "caution": "Some of these results are doubtful; see the notes after them.", "structure": {"cell": {"a": 3.945, "c": 11.689}, "sites": [["Mg", "1a", 0, 0, 0], ["Zr", "2g", 0, 0, 0.3292], ["Ir", "1c", 0.5, 0.5, 0], ["Ir", "2e", 0, 0.5, 0.5], ["Ir", "2h", 0.5, 0.5, 0.3324], ["Ir", "4i", 0, 0.5, 0.1612]], "relaxed_in": "r²SCAN", "starting_structure": "a calculated one from the Alexandria database"}, "values": {"magnetic_order": "antiferromagnetic", "kind_of_order_is_decided_in_this_method": true, "net_moment_μB_per_formula_unit": 0.0, "site_moments_μB": {"Ir1": [0.23, -0.23], "Ir4": [0.06, -0.06]}, "with_spin_orbit": {"sizes_of_spin_moments_μB": {"Ir": 0.0}}, "without_it_on_the_same_k_points": {"sizes_of_spin_moments_μB": {"Ir": {"from": 0.0, "to": 0.2}}}, "list_of_orders": [{"order": "the ground state's order (spins opposed in none of the Ir1–Ir1 pairs at 3.94 Å and all at 11.69 Å)", "energy_meV_per_magnetic_atom": -4.2}, {"order": "parallel spins (0.1 μB on Ir)", "energy_meV_per_magnetic_atom": 0}, {"order": "spins opposed in half of the Ir1–Ir1 pairs at 3.94 Å and all at 11.69 Å", "energy_meV_per_magnetic_atom": 2.3}, {"order": "no moments", "energy_meV_per_magnetic_atom": 6.9}]}, "ground_state": {"method": "r²SCAN", "program": "dft", "energy_above_hull_meV_per_atom": 56}, "notes_on_the_results": {"notes": ["By their coarse meshes of k-points, the list's energies can be several meV off.", "Spins are parallel out to 11.16 Å, and opposed in all of the Ir1–Ir1 pairs at 11.69 Å and in none at 11.83 Å. The spins form alternating (001) layers, 11.7 Å apart. DFT often gives a metal weak moments that the real one lacks, so this one's may not be real.", "This is the lowest state found from 14 collinear starts. The list's distances and energies, per magnetic atom, are from rougher runs with fewer k-points, on the structure relaxed from parallel spins. With the full k-points, and relaxed only where that promised a gain, this state lies 5.3 meV per magnetic atom below parallel spins. Relaxing this order promised next to no gain, so its structure is the one to which the parallel start relaxed. The atoms that count as magnetic here are 1/9 of the Ir.", "The moments vanish in a run with spin–orbit coupling, so the magnetic order that is given may exist only without it."]}}